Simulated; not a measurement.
{"formula": "ZnIn2Ga", "space_group": "R3m", "property": "electric field gradients and quadrupole couplings", "method": {"name": "r²SCAN", "program": "dft", "known_error": "In our tests on 74 crystals, 83 quadrupole couplings of various elements lay typically 10% from the measured ones, and within 25% four times in five, though small ones can be far off."}, "notes": ["The gradients are for atoms at rest. Vzz is the tensor's principal value of largest size. A coupling is the size of eQVzz/h, for the isotope's tabulated quadrupole moment Q (Stone, IAEA, INDC(NDS)-0833, 2021). A site's number counts its element's sites in the structure's order.", "Spin–orbit coupling is left out, which can move the gradients at and beside In. In our tests it moved some heavy elements' by next to nothing, and Bi's in Bi₂Se₃ by over half.", "At Zn, In1 and In2, a coarser mesh of k-points may change the gradient by up to a quarter, or by 0.04 × 10²¹ V/m² where it is small."], "structure": {"cell": {"a": 4.284, "c": 17.06}, "sites": [["Zn", "3a", 0, 0, 0], ["In", "3a", 0, 0, 0.2003], ["In", "3a", 0, 0, 0.4194], ["Ga", "3a", 0, 0, 0.627]], "relaxed_in": "r²SCAN", "starting_structure": "a calculated one from the Alexandria database"}, "values": {"sites": {"Zn": {"Vzz_1e21_V_per_m2": 4.53, "asymmetry": 0.0, "isotope": "67Zn", "quadrupole_coupling_size_MHz": 13.4, "highest_NQR_line_MHz": 4.01}, "In1": {"Vzz_1e21_V_per_m2": 1.1, "asymmetry": 0.0, "isotope": "115In", "quadrupole_coupling_size_MHz": 20.5, "highest_NQR_line_MHz": 3.42}, "In2": {"Vzz_1e21_V_per_m2": 1.98, "asymmetry": 0.0, "isotope": "115In", "quadrupole_coupling_size_MHz": 37.0, "highest_NQR_line_MHz": 6.17}, "Ga": {"Vzz_1e21_V_per_m2": 7.05, "asymmetry": 0.0, "Vzz_axis": "along c", "isotope": "69Ga", "quadrupole_coupling_size_MHz": 29.1, "highest_NQR_line_MHz": 14.6}}}, "ground_state": {"method": "r²SCAN", "program": "dft", "energy_above_hull_meV_per_atom": 77, "magnetic_order": "none"}, "notes_on_the_results": {"notes": ["By Löwdin's projections, Ga's p orbital along the axis of Vzz holds 0.67 electrons, and the two across it 0.90 each on average. These counts move charge from anions to cations, so they compare only between sites with like neighbours, and to about 0.03 electron. In our tests such counts followed large changes of a gradient, but not always those of about 10%.", "The remaining notes are on the crystal's structure and ground state.", "The crystal's relaxation began in space group Cm with 4 atoms in the primitive cell, and ended within 0.03 Å of the higher symmetry of space group R3m."]}, "run_times": {"this_property": ["r²SCAN single point with electric field gradients, 2 runs (4 atoms): 17 s (5,324 k-points) and 31 s (12,544 k-points) on 16 vCPUs (AMD EPYC).", "r²SCAN single point (4 atoms, 2,560 k-points): 38 s on 4 vCPUs (AMD EPYC).", "Together these used 15 vCPU-minutes."]}}